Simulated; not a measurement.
{"formula": "Mg2ZnSe2S", "space_group": "Cmc2_1", "property": "point defect", "of": {"defect": "N on S's site"}, "method": {"name": "r²SCAN supercell at one k-point, searched from several starting structures in PBEsol, corrected for its size, and set against HSE06's band edges", "program": "VASP 6.6.1, with our DFT code for the band edges and the permittivity, and pydefect 0.10.1 for the correction", "known_error": "Twenty-four acceptors' levels were 0.26 eV from measured ones on average, and mostly too deep, and localised holes were up to 0.8 eV too deep; formation energies were 0.5 eV off for Schottky and Frenkel pairs, nearly all in halides, and a like calculation of neutral oxygen vacancies was 0.8 eV off."}, "notes": ["Charges from +3 to −1 were calculated, in a supercell of 48 atoms whose images lie 9.6 Å apart. There, at one mean-value k-point, away from Γ, VASP relaxed 23 defect structures with PBEsol, and then, with r²SCAN, the best at each charge that the defect held. A relaxation stops, often at its first step in the second functional, once it is predicted to gain under 4 meV more in the first or 8 meV in the second, and that gain is counted. One that runs out of steps may have up to 50 meV left. The size correction (after Kumagai and Oba) uses a static permittivity of 7.2 to 7.8 by axis.", "The remaining notes are on the crystal's structure and ground state.", "The gap in r²SCAN is typically 20 to 30% too narrow, by our tests."], "caution": "Some of these results are doubtful; see the notes after them.", "values": {"host_band_gap_eV": 3.53, "stable_charges": [0, -1], "further_charges_may_be_stable": true, "transition_levels": [{"charges": "0/-1", "above_valence_band_eV": 0.84, "below_conduction_band_eV": 2.69, "kind": "hole localised at the defect"}], "formation_energy_with_fermi_level_at_valence_band_top_eV": {"+3": 3.05, "+2": 2.64, "0": 2.46, "-1": 3.3}, "formation_energy_with_fermi_level_in_mid_gap_eV": 1.54, "growth_for_these_energies": {"favours_the_defect": "most", "chemical_potentials_from_elements_at_0_K_eV": {"N": -1.03, "S": -2.11}, "in_equilibrium_with": ["the phases into which the crystal would decompose, in its place", "N₂ gas at 1000 K and 1 bar", "elemental Zn", "solid MgS from the Materials Project", "solid MgSe from the Materials Project", "solid ZnSe from the Materials Project"]}, "unpaired_electrons": {"0": 1, "-1": 0}}, "structure": {"cell": {"a": 12.335, "b": 7.063, "c": 6.575}, "sites": [["Mg", "8b", 0.1598, 0.1744, 0], ["Zn", "4a", 0, 0.3483, 0.4813], ["Se", "8b", 0.1596, 0.1752, 0.6086], ["S", "4a", 0, 0.3472, 0.1233]], "relaxed_in": "r²SCAN", "starting_structure": "a calculated one from the Alexandria database"}, "ground_state": {"method": "r²SCAN", "program": "our DFT code", "energy_above_hull_meV_per_atom": 30, "magnetic_order": "none"}, "notes_on_the_results": {"notes": ["Aligned by the mean electrostatic potential, HSE06's valence-band top lies 0.38 eV below r²SCAN's, and its conduction-band bottom 0.03 eV above r²SCAN's, whose gap is 3.12 eV with the supercell's settings. Unless it is said below, a deep level stays put while those edges move, so its depth changes by that edge's shift.", "At the level (0/−1) the hole is localised on a single N (one with 2 Mg and 2 Zn neighbours). Its energy is taken from the orbital that it empties, in the distorted cell with that orbital filled, since r²SCAN would spread it out, and moves with the valence-band top from r²SCAN to HSE06. In our tests holes that spread this far over their neighbours came out 0.2 to 0.3 eV too deep in a cell of the usual size. It isn't known whether the defect can turn positive, since no starting structure put a second hole into the first one's distortion.", "At a charge of −1, it has 2 Zn at 1.96 Å and 2 Mg at 2.03 Å, where S had 2 Zn at 2.35 Å and 2 Mg at 2.46 Å. At a charge of 0 the defect has the localised hole. 52% of its orbital is on one N, with 7% on one Se nearby. The N's 2 bonds to Zn, of 1.96 Å, lengthen by 0.02 Å, and its 2 bonds to Mg, of 2.03 Å, lengthen by between 0.11 and 0.15 Å.", "At a charge of +3 it or the atoms near it can rearrange, but the best such structure that was found misses being stable by 0.59 eV where it comes nearest: it has 1 S at 1.63 Å, 2 Mg at 2.16 to 2.19 Å and 1 Zn at 2.20 Å, where S had 2 Zn at 2.35 Å and 2 Mg at 2.46 Å (of which 1 Zn is now 3.27 Å away), and lies 0.3 Å off the site, and one S atom has moved 2.7 Å towards the defect's site, and one S and one Se have formed a bond of 2.67 Å.", "These energies put the crystal 30 meV per atom above its competing phases of other formulas, so it is taken as level with them, which narrows the chemical potentials' range or fixes them.", "The following capture's numbers are only for information, and aren't settled, since the carrier is loosely trapped, and in GaN such a one's emission came out 0.8 eV too low. At a charge of 0 the defect can capture an electron from the conduction-band bottom, which frees 2.69 eV. The atoms then move, by 1.7 amu^½ Å in mass-weighted distance, and give 0.39 eV to phonons, so the emission peaks at 2.30 eV. Of that relaxation, 0.14 eV is the correction for the cell's size, mostly for the ions' polarisation beyond it. The motion and its forces are only those within the cell. By the forces that set off that motion, the phonons' mean energy is 42 meV, and so the Huang–Rhys factor is 9.4. That makes the band 0.30 eV wide at half its height in the cold, and 0.37 eV at 300 K. The two states' parabolas cross 3.4 eV up, which is the classical barrier to capture without light. Any error in HSE06's gap passes into these energies.", "N₂ is taken as no richer than at 1000 K and 1 bar, and all else is at 0 K. With the Fermi level less than 0.23 eV below the conduction-band bottom its energy is below zero, so it would form until it had pushed the Fermi level back.", "The size correction reaches 1.7 eV, so the energy at a charge of +3 is less sure. Only the nearest neighbours are listed, so longer bonds may be left out. HSE06 often makes so wide a gap too narrow, by a few tenths of an eV or, in the widest, by over 2 eV, so levels may lie further from one edge or both than is given, and one just inside the true gap may be missed. The edges' error also passes into the formation energies of charged states, and of those with a shallow or localised carrier."]}, "run_times": {"this_property": ["Our DFT code, r²SCAN single point (12 atoms, 36 k-points): 10 s on 4 vCPUs (AMD EPYC).", "Our DFT code, HSE06 single point (12 atoms, 3×3×3 k-mesh): 38 s on 16 vCPUs (AMD EPYC).", "Our DFT code, r²SCAN single point with band energies (12 atoms, 64 k-points, bands at 4 k-points): 14 s on 4 vCPUs (AMD EPYC).", "Our DFT code, r²SCAN DFPT Γ-point phonons, permittivity and Born charges with their ground state (12 atoms, 36 k-points, further k-points of its own for the field's response): 40 s on 16 vCPUs (AMD EPYC).", "pydefect, finite-size charge corrections, 34 runs: 2 to 5 s each on 4 vCPUs (AMD EPYC), summing to 1.8 min.", "Its runs, timed or not, include those on the perfect crystal, and any on an element, but not those behind its hull of competing phases."]}}